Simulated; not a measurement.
{"material": "amorphous B₀.₇La₀.₃O₁.₅ on monolayer WSe₂", "family": "amorphous insulators on monolayer channels", "design": {"channel": "WSe2", "host": "B", "guest": "La", "share": 0.3, "nitrogen": 0}, "what": "one periodic stack of amorphous B₀.₇La₀.₃O₁.₅ and monolayer WSe₂, with two interfaces", "formula": "La16W12B38H8O85Se24", "method": "A stack is periodic, with one perfect trigonal prismatic sheet of 12 formula units between the two faces of a film of the insulator. The film was melted and quenched alone by the learned potential PET-MAD, with every mass set to 25 u, and four hydrogens on each face, which extra anions balance (two H₂O in an oxide). Restraints kept it within 21 Å, the anions apart, and each hydrogen on an anion near its face. That potential, with D3's dispersion, laid the sheet on the film and set the stack's height. Then r²SCAN+rVV10 relaxed its atoms for up to about eight steps at Γ, and r²SCAN at one other k-point lined up the sheet and the film's middle by the potentials at their atoms. The insulator's edges are medians over 6 cells of the glass alone, which PET-MAD quenched and r²SCAN relaxed. They are from PBE0 with 1/ε∞ of exact exchange, in one snapshot of PET-MAD's zero-point and 300 K vibrations. The sheet is cut from the 2H crystal, as r²SCAN+rVV10 relaxes that. Its edges are the free sheet's in HSE06, each moved as spin–orbit coupling moves r²SCAN's. The code is our DFT code, but for the crystal, the spin–orbit shifts and the glass's ε∞, which are VASP's.", "check_against_measurements": {"summary": "This method failed its check, against 20 barriers for holes by photoemission on MoS₂ and WS₂ of one or more layers. A change of insulator was 1.31 eV off (root mean square), where 0.5 was allowed and predicting no change gives 1.28. The values were 1.0 eV off, and the worst, one each of TiO₂ and ZnO, 2.5 eV. Three changes of channel on silica were 0.95 eV off, against 0.57. Six conduction edges by internal photoemission were from 0.4 eV too low to 1.4 eV too high. These figures are from before hydrogen was tethered to the anions in the melt. The channel's gap, which the barrier for electrons subtracts, is unchecked, as are the density, the permittivity and the bonds.", "properties": {}}, "caveats": ["The barriers rest on the dipoles of the film's faces, which the potential and the assumed amount of hydrogen set, and the standard errors leave that out. The potential feels no long-range field, and nothing keeps a film unpolarised. So a stack's barriers are for the film's middle, between faces whose own can differ by 2 eV. An insulator that is grown on a sheet may meet it quite differently, and its screening of the sheet's gap isn't included.", "A stack has a gap if r²SCAN gives it over 0.3 eV at its one k-point. The others are averaged in, and the mean is unsound if they are the majority.", "By our own rule, a cell is partly crystallised if its cations' strongest Bragg peak is over half a perfect crystal's. Glassy ones have 0.15 to 0.4 of it, and some lie between.", "The hybrid's gaps of these glasses can miss those of real films by about 2 eV either way. Silica's is 9.9 eV against a measured 8.9 (Afanas'ev and Stesmans, 2000).", "The quick quench leaves defects in some films, such as molecules of water, or silicon with under four anions."], "this_stack": {"electron_barrier_ev": 2.144, "hole_barrier_ev": 3.688, "r2scan_gap_at_one_k_point_ev": 2.296}, "mean_of_all_stacks": {"electron_barrier_ev": 2.69, "hole_barrier_ev": 3.142, "percent_with_a_gap": 100.0}, "partly_crystallised": false, "strongest_bragg_peak_of_the_cations": 0.132, "closest_pair_across_without_hydrogen": {"atoms": "Se–O", "angstrom": 3.05}, "hydrogens_on_no_anion": 0, "oxygens_with_two_or_more_hydrogens": 0, "quench_ps": 15.3, "structure_from_learned_potential": {"lattice_angstrom": [[11.424, 0.0, 0.0], [-5.712, 9.894, 0.0], [0.0, 0.0, 25.593]], "sites_fractional": [["W", 0.1649, 0.673, 0.0625], ["Se", 0.8333, 0.3394, 0.9975], ["Se", 0.8325, 0.3403, 0.1277], ["W", 0.3327, 0.0063, 0.0626], ["Se", 0.9996, 0.6727, 0.9968], ["Se", 0.9987, 0.6733, 0.1273], ["W", 0.1661, 0.1732, 0.0625], ["Se", 0.8328, 0.8397, 0.9968], ["Se", 0.8336, 0.8408, 0.1261], ["W", 0.3329, 0.5059, 0.0628], ["Se", 0.0004, 0.1741, 0.9971], ["Se", 0.9991, 0.1721, 0.1275], ["W", 0.4987, 0.8395, 0.0623], ["Se", 0.1647, 0.5052, 0.9986], ["Se", 0.1661, 0.5068, 0.1277], ["W", 0.4992, 0.339, 0.0621], ["Se", 0.1664, 0.0066, 0.9976], ["Se", 0.1655, 0.0057, 0.1272], ["W", 0.6667, 0.673, 0.0619], ["Se", 0.3326, 0.3396, 0.9974], ["Se", 0.3332, 0.3394, 0.1275], ["W", 0.834, 0.0074, 0.0616], ["Se", 0.4994, 0.6731, 0.9977], ["Se", 0.5004, 0.6734, 0.1271], ["W", 0.666, 0.1742, 0.0625], ["Se", 0.3321, 0.8392, 0.9975], ["Se", 0.3318, 0.8391, 0.1271], ["W", 0.8331, 0.5063, 0.0621], ["Se", 0.4989, 0.1723, 0.9974], ["Se", 0.4991, 0.1729, 0.1275], ["W", 0.9994, 0.8392, 0.0619], ["Se", 0.6661, 0.5057, 0.997], ["Se", 0.6661, 0.5062, 0.1268], ["W", 0.9987, 0.3389, 0.0629], ["Se", 0.665, 0.0073, 0.9977], ["Se", 0.6671, 0.0067, 0.1264], ["O", 0.3578, 0.7097, 0.5025], ["O", 0.6195, 0.44, 0.8582], ["O", 0.3661, 0.3805, 0.2795], ["O", 0.31, 0.1515, 0.2757], ["B", 0.8422, 0.9177, 0.5612], ["B", 0.1171, 0.6078, 0.2725], ["B", 0.1819, 0.6913, 0.4132], ["O", 0.3559, 0.9506, 0.5199], ["La", 0.8076, 0.2541, 0.6916], ["O", 0.6706, 0.2671, 0.8797], ["O", 0.1577, 0.2194, 0.3138], ["B", 0.6849, 0.5594, 0.6526], ["B", 0.4089, 0.2049, 0.7856], ["O", 0.6486, 0.6089, 0.4799], ["O", 0.0372, 0.3975, 0.5402], ["O", 0.4671, 0.8986, 0.6084], ["B", 0.4024, 0.421, 0.8017], ["O", 0.4715, 0.3744, 0.4833], ["O", 0.848, 0.4366, 0.762], ["B", 0.324, 0.0638, 0.3101], ["O", 0.4283, 0.5469, 0.6916], ["B", 0.6625, 0.7434, 0.2645], ["O", 0.6588, 0.6049, 0.7014], ["La", 0.8283, 0.5962, 0.5297], ["O", 0.696, 0.6285, 0.6094], ["O", 0.923, 0.0377, 0.5889], ["O", 0.9066, 0.8535, 0.5393], ["B", 0.5414, 0.316, 0.5065], ["O", 0.8839, 0.5842, 0.445], ["O", 0.4846, 0.6782, 0.3468], ["B", 0.838, 0.0676, 0.4315], ["O", 0.7498, 0.9625, 0.8852], ["O", 0.9684, 0.6735, 0.7913], ["O", 0.538, 0.8745, 0.4491], ["La", 0.7686, 0.6746, 0.8028], ["O", 0.3149, 0.6145, 0.8914], ["O", 0.6328, 0.712, 0.8683], ["O", 0.9296, 0.8195, 0.8626], ["O", 0.712, 0.8689, 0.7506], ["B", 0.045, 0.9068, 0.5271], ["B", 0.9553, 0.0392, 0.6456], ["B", 0.5255, 0.5495, 0.72], ["O", 0.076, 0.8103, 0.5131], ["O", 0.1009, 0.073, 0.4215], ["La", 0.671, 0.7423, 0.4071], ["O", 0.1679, 0.5678, 0.4125], ["O", 0.3385, 0.0949, 0.7559], ["La", 0.6835, 0.0984, 0.8357], ["O", 0.6948, 0.0687, 0.6234], ["B", 0.5227, 0.507, 0.4673], ["La", 0.237, 0.7701, 0.5724], ["O", 0.887, 0.2613, 0.7924], ["O", 0.67, 0.3718, 0.5182], ["O", 0.5856, 0.2118, 0.677], ["La", 0.8339, 0.1734, 0.5471], ["La", 0.2337, 0.4746, 0.4889], ["La", 0.2478, 0.5974, 0.7188], ["O", 0.1735, 0.7447, 0.2644], ["O", 0.9038, 0.7701, 0.3941], ["O", 0.7576, 0.7922, 0.3058], ["B", 0.3793, 0.8086, 0.8054], ["O", 0.1372, 0.0389, 0.5244], ["O", 0.5096, 0.8191, 0.7041], ["B", 0.4595, 0.9519, 0.2811], ["O", 0.2445, 0.0227, 0.8702], ["B", 0.0826, 0.176, 0.4347], ["O", 0.5512, 0.7538, 0.2601], ["La", 0.5572, 0.7367, 0.6221], ["B", 0.2704, 0.2427, 0.2894], ["O", 0.3101, 0.803, 0.4269], ["O", 0.2902, 0.5844, 0.6171], ["O", 0.2404, 0.0096, 0.3512], ["B", 0.4787, 0.0718, 0.5146], ["O", 0.5044, 0.9645, 0.231], ["O", 0.3714, 0.6773, 0.8041], ["La", 0.4199, 0.9848, 0.6983], ["O", 0.188, 0.3361, 0.6305], ["O", 0.7121, 0.8757, 0.5531], ["B", 0.5747, 0.3174, 0.658], ["O", 0.0667, 0.3885, 0.6935], ["B", 0.5793, 0.0165, 0.5951], ["B", 0.0807, 0.2992, 0.6649], ["O", 0.8212, 0.9824, 0.393], ["B", 0.9519, 0.6895, 0.4141], ["O", 0.2238, 0.7613, 0.6671], ["B", 0.1296, 0.9477, 0.6515], ["O", 0.0535, 0.8231, 0.6764], ["O", 0.0838, 0.0379, 0.6481], ["B", 0.6892, 0.8364, 0.8782], ["O", 0.7358, 0.0891, 0.4511], ["O", 0.5151, 0.5128, 0.7725], ["O", 0.1695, 0.3076, 0.425], ["O", 0.3421, 0.4441, 0.5646], ["O", 0.0928, 0.7374, 0.403], ["O", 0.9809, 0.5285, 0.2599], ["O", 0.6461, 0.0369, 0.74], ["O", 0.3362, 0.4647, 0.8332], ["O", 0.2524, 0.9866, 0.6298], ["O", 0.3553, 0.2874, 0.7976], ["O", 0.1904, 0.5544, 0.2918], ["O", 0.9569, 0.1476, 0.4587], ["O", 0.695, 0.444, 0.6559], ["O", 0.5355, 0.2377, 0.8058], ["O", 0.4463, 0.1812, 0.5192], ["O", 0.0268, 0.6134, 0.7097], ["O", 0.7245, 0.6975, 0.2303], ["O", 0.5878, 0.0873, 0.5491], ["B", 0.2766, 0.4622, 0.6053], ["O", 0.4448, 0.538, 0.4355], ["La", 0.2853, 0.1988, 0.587], ["O", 0.526, 0.0787, 0.4583], ["O", 0.43, 0.0448, 0.2996], ["B", 0.3988, 0.7939, 0.4617], ["La", 0.1295, 0.9109, 0.8031], ["B", 0.9314, 0.3922, 0.7862], ["B", 0.9752, 0.5745, 0.7629], ["La", 0.2474, 0.9861, 0.4474], ["B", 0.6091, 0.3131, 0.8493], ["O", 0.8795, 0.3474, 0.6063], ["O", 0.4767, 0.9079, 0.8324], ["B", 0.4925, 0.7615, 0.3083], ["B", 0.8359, 0.7628, 0.2651], ["B", 0.0988, 0.7326, 0.6841], ["B", 0.3452, 0.5872, 0.8436], ["B", 0.9805, 0.4466, 0.5765], ["B", 0.8366, 0.9024, 0.726], ["O", 0.4576, 0.3055, 0.6421], ["La", 0.2647, 0.4669, 0.3504], ["O", 0.9248, 0.8887, 0.7553], ["B", 0.622, 0.9081, 0.7309], ["O", 0.9766, 0.1675, 0.6668], ["O", 0.9649, 0.8155, 0.2659], ["O", 0.055, 0.5112, 0.7893], ["O", 0.2907, 0.8155, 0.7712], ["La", 0.015, 0.9727, 0.3395], ["O", 0.8424, 0.9305, 0.673], ["O", 0.4554, 0.8558, 0.3149], ["O", 0.0106, 0.5772, 0.5763], ["B", 0.5962, 0.0136, 0.4507], ["H", 0.5248, 0.8946, 0.2224], ["H", 0.104, 0.7669, 0.2562], ["H", 0.4455, 0.3919, 0.2618], ["H", 0.949, 0.4346, 0.2663], ["H", 0.6468, 0.4652, 0.8942], ["H", 0.2742, 0.0504, 0.9053], ["H", 0.287, 0.5409, 0.9158], ["H", 0.939, 0.8705, 0.8936]]}, "structure_after_r2scan": {"lattice_angstrom": [[11.424, 0.0, 0.0], [-5.712, 9.894, 0.0], [0.0, 0.0, 25.593]], "sites_fractional": [["W", 0.1637, 0.6948, 0.062], ["Se", 0.8317, 0.3612, 0.9966], ["Se", 0.8302, 0.361, 0.1275], ["W", 0.3306, 0.0273, 0.0618], ["Se", 0.9978, 0.6943, 0.9962], ["Se", 0.9973, 0.6944, 0.1275], ["W", 0.1639, 0.1945, 0.0618], ["Se", 0.8315, 0.8604, 0.9965], ["Se", 0.8318, 0.8626, 0.1265], ["W", 0.3315, 0.5283, 0.062], ["Se", 0.9981, 0.1954, 0.9961], ["Se", 0.997, 0.1932, 0.1272], ["W", 0.497, 0.8613, 0.0618], ["Se", 0.1622, 0.5268, 0.9977], ["Se", 0.1645, 0.5281, 0.1274], ["W", 0.4967, 0.3599, 0.0614], ["Se", 0.1637, 0.0277, 0.9967], ["Se", 0.164, 0.0275, 0.1272], ["W", 0.6646, 0.6945, 0.0619], ["Se", 0.3304, 0.3612, 0.9964], ["Se", 0.331, 0.361, 0.1271], ["W", 0.8318, 0.0284, 0.0609], ["Se", 0.499, 0.6957, 0.997], ["Se", 0.4982, 0.6951, 0.1272], ["W", 0.664, 0.1956, 0.0617], ["Se", 0.3303, 0.8606, 0.9962], ["Se", 0.3298, 0.8606, 0.1271], ["W", 0.8318, 0.5277, 0.0618], ["Se", 0.4966, 0.1936, 0.9962], ["Se", 0.4969, 0.194, 0.1272], ["W", 0.9978, 0.8605, 0.0618], ["Se", 0.6645, 0.5275, 0.9965], ["Se", 0.6637, 0.5263, 0.1264], ["W", 0.9966, 0.3601, 0.0624], ["Se", 0.6633, 0.0291, 0.9965], ["Se", 0.6662, 0.0289, 0.126], ["O", 0.3548, 0.7026, 0.503], ["O", 0.6197, 0.4357, 0.8561], ["O", 0.3538, 0.3397, 0.2873], ["O", 0.2356, 0.0972, 0.2768], ["B", 0.8454, 0.9184, 0.5624], ["B", 0.1219, 0.6025, 0.2677], ["B", 0.1808, 0.6847, 0.4132], ["O", 0.3596, 0.9444, 0.5191], ["La", 0.8108, 0.2527, 0.6933], ["O", 0.6689, 0.2621, 0.8798], ["O", 0.1295, 0.2115, 0.3153], ["B", 0.6889, 0.5584, 0.6528], ["B", 0.4122, 0.1998, 0.785], ["O", 0.6522, 0.6053, 0.4797], ["O", 0.0385, 0.3939, 0.5392], ["O", 0.47, 0.8951, 0.6094], ["B", 0.4098, 0.4167, 0.8021], ["O", 0.4747, 0.3716, 0.4877], ["O", 0.8509, 0.4392, 0.764], ["B", 0.2949, 0.0338, 0.3063], ["O", 0.4265, 0.5397, 0.6931], ["B", 0.647, 0.7362, 0.2655], ["O", 0.6598, 0.6064, 0.7003], ["La", 0.8319, 0.5949, 0.5312], ["O", 0.6983, 0.6245, 0.6087], ["O", 0.9255, 0.0402, 0.5893], ["O", 0.9104, 0.854, 0.5415], ["B", 0.5457, 0.3117, 0.509], ["O", 0.885, 0.577, 0.4473], ["O", 0.4713, 0.6797, 0.3496], ["B", 0.8389, 0.0593, 0.4323], ["O", 0.7473, 0.954, 0.8879], ["O", 0.9759, 0.6745, 0.7944], ["O", 0.5369, 0.8683, 0.4503], ["La", 0.7751, 0.6748, 0.8026], ["O", 0.3266, 0.6118, 0.8925], ["O", 0.6352, 0.7055, 0.8672], ["O", 0.936, 0.8288, 0.8617], ["O", 0.7227, 0.8695, 0.7515], ["B", 0.0483, 0.9082, 0.5283], ["B", 0.9585, 0.0373, 0.6458], ["B", 0.527, 0.5453, 0.7204], ["O", 0.0797, 0.8113, 0.515], ["O", 0.1026, 0.0663, 0.4195], ["La", 0.664, 0.7349, 0.4072], ["O", 0.1678, 0.5613, 0.4116], ["O", 0.3397, 0.0888, 0.7555], ["La", 0.6886, 0.0956, 0.8384], ["O", 0.6966, 0.0698, 0.6243], ["B", 0.5255, 0.5021, 0.469], ["La", 0.2395, 0.7693, 0.5743], ["O", 0.8875, 0.2615, 0.7933], ["O", 0.6749, 0.3681, 0.5204], ["O", 0.5888, 0.2117, 0.6787], ["La", 0.8354, 0.1722, 0.547], ["La", 0.2346, 0.4683, 0.4889], ["La", 0.2486, 0.5944, 0.7206], ["O", 0.1641, 0.7386, 0.2667], ["O", 0.8985, 0.7581, 0.3943], ["O", 0.7429, 0.7814, 0.3067], ["B", 0.3861, 0.8042, 0.8067], ["O", 0.1397, 0.0408, 0.5244], ["O", 0.5188, 0.8173, 0.7053], ["B", 0.4454, 0.9432, 0.275], ["O", 0.2708, 0.0232, 0.8704], ["B", 0.0841, 0.1686, 0.4341], ["O", 0.5362, 0.7473, 0.2625], ["La", 0.5606, 0.7325, 0.6237], ["B", 0.2347, 0.213, 0.2924], ["O", 0.3088, 0.7962, 0.4274], ["O", 0.2903, 0.5824, 0.619], ["O", 0.2402, 0.987, 0.3533], ["B", 0.4816, 0.0665, 0.5144], ["O", 0.5084, 0.9573, 0.2285], ["O", 0.3768, 0.6724, 0.8046], ["La", 0.4262, 0.9826, 0.6997], ["O", 0.1878, 0.3331, 0.6314], ["O", 0.7148, 0.8751, 0.5545], ["B", 0.5813, 0.3181, 0.6585], ["O", 0.0693, 0.3839, 0.6965], ["B", 0.5819, 0.0127, 0.5954], ["B", 0.0824, 0.2953, 0.6668], ["O", 0.8204, 0.9725, 0.3941], ["B", 0.9496, 0.6807, 0.4152], ["O", 0.2278, 0.7613, 0.6695], ["B", 0.1316, 0.9441, 0.6489], ["O", 0.0502, 0.8138, 0.6687], ["O", 0.0872, 0.0357, 0.6468], ["B", 0.6876, 0.8286, 0.8792], ["O", 0.7371, 0.0811, 0.4522], ["O", 0.5215, 0.507, 0.7722], ["O", 0.1726, 0.3006, 0.4256], ["O", 0.3398, 0.4418, 0.5653], ["O", 0.0909, 0.7302, 0.4041], ["O", 0.9948, 0.5172, 0.2468], ["O", 0.6529, 0.0351, 0.7418], ["O", 0.3456, 0.4613, 0.8341], ["O", 0.2576, 0.9866, 0.6295], ["O", 0.3594, 0.2823, 0.7974], ["O", 0.1994, 0.555, 0.2883], ["O", 0.959, 0.1405, 0.4586], ["O", 0.702, 0.4449, 0.6578], ["O", 0.5399, 0.233, 0.8041], ["O", 0.4501, 0.1757, 0.5199], ["O", 0.0282, 0.6144, 0.7112], ["O", 0.708, 0.6937, 0.2295], ["O", 0.5903, 0.0802, 0.5486], ["B", 0.2752, 0.46, 0.6066], ["O", 0.4464, 0.5298, 0.4363], ["La", 0.2901, 0.2009, 0.5878], ["O", 0.5285, 0.0746, 0.4576], ["O", 0.4002, 0.0319, 0.2829], ["B", 0.397, 0.7882, 0.4624], ["La", 0.138, 0.9103, 0.8075], ["B", 0.9332, 0.3928, 0.7877], ["B", 0.9797, 0.5754, 0.765], ["La", 0.2479, 0.9792, 0.4478], ["B", 0.6104, 0.309, 0.8482], ["O", 0.8892, 0.3453, 0.6082], ["O", 0.4846, 0.9028, 0.8336], ["B", 0.4769, 0.7594, 0.3098], ["B", 0.819, 0.753, 0.2642], ["B", 0.0996, 0.7299, 0.6834], ["B", 0.3551, 0.584, 0.8445], ["B", 0.9859, 0.4439, 0.5769], ["B", 0.8436, 0.8978, 0.725], ["O", 0.4668, 0.309, 0.6404], ["La", 0.2572, 0.4583, 0.3493], ["O", 0.9331, 0.8818, 0.7525], ["B", 0.6305, 0.907, 0.7323], ["O", 0.9798, 0.163, 0.6695], ["O", 0.947, 0.7992, 0.2654], ["O", 0.0584, 0.5105, 0.7902], ["O", 0.2969, 0.8126, 0.7731], ["La", 0.0097, 0.9566, 0.3389], ["O", 0.845, 0.9255, 0.6719], ["O", 0.4389, 0.8546, 0.3134], ["O", 0.0154, 0.5744, 0.5767], ["B", 0.5973, 0.0075, 0.4512], ["H", 0.5343, 0.8895, 0.2233], ["H", 0.0916, 0.7533, 0.255], ["H", 0.4245, 0.3381, 0.2674], ["H", 0.9737, 0.4246, 0.2471], ["H", 0.6445, 0.4626, 0.8922], ["H", 0.3227, 0.0608, 0.9018], ["H", 0.3058, 0.5398, 0.9169], ["H", 0.9334, 0.8794, 0.8913]]}, "definitions": "The barrier for holes is the channel's valence edge less the insulator's, and that for electrons is the insulator's conduction edge less the channel's. By our own rule, the glass's valence edge passes over one filled level for every 20 anions, which in oxides usually puts it 0.2 to 0.7 eV under the highest, and with nitrogen can put it further. Its conduction edge passes over up to as many empty levels that are spread over fewer than ten atoms.", "run_times": ["r²SCAN and HSE06 on the channel in our DFT code, 2 runs (3 to 12 atoms): 24 to 45 s each on 16 vCPUs (AMD EPYC, Intel Xeon).", "melt, quench and vibrations of the glass with PET-MAD, 6 runs (115 atoms): 2,564 to 2,788 s each on 4 vCPUs (AMD EPYC).", "r²SCAN relaxation of the glass in our DFT code, 6 runs (115 atoms): 233 to 749 s each on 16 vCPUs (AMD EPYC).", "levels of the glass in our DFT code, once with HSE06 and twice with dielectric-dependent PBE0, 6 runs (115 atoms): 263 to 948 s each on 16 vCPUs (AMD EPYC, Intel Xeon).", "melt and quench of the film with PET-MAD, 16 runs (147 atoms): 2,411 to 3,089 s each on 4 vCPUs (AMD EPYC).", "relaxation of the sheet on the film with PET-MAD and D3, 16 runs (183 atoms): 415 to 739 s each on 4 vCPUs (AMD EPYC).", "r²SCAN+rVV10 relaxation of the stack in our DFT code, 16 runs (183 atoms): 76 to 324 s each on 16 vCPUs (AMD EPYC, Intel Xeon)."]}